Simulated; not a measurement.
{"formula": "InAl2SnS6", "space_group": "C2/c", "property": "Mössbauer parameters", "of": {"nucleus": "119Sn"}, "method": {"name": "r²SCAN", "program": "dft", "known_error": "In our tests its isomer shifts missed 27 measured ones by 0.12 mm/s on average, and its splittings were typically a quarter off, and too large for tin(II)."}, "notes": ["The parameters are for atoms at rest. Velocities are for the γ ray of 23.87 keV. The splitting has the sign of eQVzz, for the excited level's tabulated quadrupole moment Q of −132 mb (Stone, IAEA, INDC(NDS)-0833, 2021).", "The isomer shift is against CaSnO₃ or SnO₂, from the density at the nucleus by a straight line that is fitted to the measured shifts of 27 sites. How well it ranks similar crystals hasn't been tested.", "Spin–orbit coupling is left out, which can move the gradients at and beside In and Sn. In our tests it moved some heavy elements' by next to nothing, and Bi's in Bi₂Se₃ by over half."], "values": {"sites": {"Sn": {"isomer_shift_mm_per_s": 2.64, "quadrupole_splitting_mm_per_s": 0.24, "Vzz_1e21_V_per_m2": -2.87, "asymmetry": 0.42, "Vzz_axis": "towards a neighbouring S"}}}, "structure": {"cell": {"a": 12.193, "b": 11.488, "c": 6.459, "beta": 102.06}, "sites": [["In", "4e", 0, 0.2204, 0.25], ["Al", "8f", 0.1887, 0.0876, 0.8016], ["Sn", "4e", 0, 0.6012, 0.25], ["S", "8f", 0.1206, 0.4055, 0.1427], ["S", "8f", 0.1301, 0.2489, 0.6152], ["S", "8f", 0.1344, 0.0748, 0.1143]], "relaxed_in": "r²SCAN", "starting_structure": "a calculated one from the Alexandria database"}, "ground_state": {"method": "r²SCAN", "program": "dft", "energy_above_hull_meV_per_atom": 77, "magnetic_order": "none"}, "notes_on_the_results": {"notes": ["By Löwdin's projections, Sn's valence shell holds 1.54 s and 1.77 p electrons, of which the p orbital along the axis of Vzz holds 0.60 electrons, and the two across it 0.59 each on average. These counts move charge from anions to cations, so they compare only between sites with like neighbours, and to about 0.03 electron. In our tests an imbalance of under 0.2 electron followed the gradient poorly. In a few test crystals an s electron was worth about +3.6 mm/s of shift, and a p electron −0.4."]}, "run_times": {"this_property": ["r²SCAN single point with electric field gradients, 2 runs (20 atoms): 18 s (224 k-points) and 26 s (500 k-points) on 16 vCPUs (AMD EPYC).", "r²SCAN single point (20 atoms, 224 k-points): 49 s on 16 vCPUs (Intel Xeon).", "Together these used 25 vCPU-minutes."]}}